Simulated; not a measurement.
{"formula": "Ca11Fe2N10", "space_group": "Cm", "property": "lattice thermal conductivity", "of": {"temperature_K": 600}, "method": {"name": "the phonons' Boltzmann equation with three-phonon, four-phonon and isotope scattering but none by spins, and wave-like tunnelling between branches, on forces from r²SCAN", "program": "The DFT code, phono3py 4.13 and FourPhonon 1.3, with our own scripts for the force constants", "known_error": "In our test of r²SCAN near 300 K on 7 crystals with such strongly damped phonons, it was typically a factor of 1.4 from the measured value, and mostly too low. None of those was a metal or a magnet, or held hydrogen."}, "notes": ["The crystal is taken as perfectly ordered, and any mixing of its elements on one kind of site, as in a solid solution, would usually lower the conductivity, and greatly if their masses differ widely.", "The conductivity is a mean over directions, for the perfect lattice as it is at 0 K, whether or not that survives to this temperature.", "The force constants were fitted to the forces in 142 randomly displaced supercells, with Born charges found by perturbation theory with PBEsol+U, on the crystal as relaxed in that, with a U of 3.5 eV on Fe.", "The forces are those of the ferrimagnetic state that was calculated, at 0 K. Heat that the spins carry is left out, and so is their scattering of phonons. That scattering would lower the lattice's part, above all where the spins are disordered. In our test at 300 K, MnF₂, MnO and MnTe, and NiO and Fe₂O₃ with a U, came out at 0.7 to 1.4 times their measured conductivities, but Cr₂O₃ at 3.4 times.", "The strongest bonds set the cubic forces' share, which says little of a loosely held atom.", "The carriers' medians are weighted by the heat that each mode carries, and that of the free path needn't be the product of the other two. These medians follow whichever modes still carry the heat, so more scattering can raise them.", "Branches are counted from the lowest at each wavevector.", "The phonons' mesh has 350 wavevectors, and a listed mode's share of the heat is that of all its equivalent wavevectors together. The modes nearest Γ also stand for the longer waves that the mesh misses, so their shares, and those of the lowest frequencies, depend on the mesh.", "Tunnelling between branches is in the conductivity, and is left out of the shares of the heat and of the medians.", "An element's sites are numbered in the order in which the structure lists them.", "The heat capacity and the diffusivity too are the vibrations' alone.", "Wavevectors q are in the reciprocal axes of the conventional cell.", "The remaining notes are on the crystal's structure and ground state.", "r²SCAN can choose the wrong magnetic order, or give one to a crystal that really has none."], "caution": "Some of these results are doubtful; see the notes after them.", "values": {"conductivity_W_per_m_K": 1.7, "conductivity_by_axis_W_per_m_K": {"a": 2.3, "b": 1.6, "c": 1.3}, "isotopically_pure_conductivity_W_per_m_K": 1.7, "conductivity_in_100_nm_grains_W_per_m_K": 1.5, "conductivity_by_axis_within_one_100_nm_grain_W_per_m_K": {"a": 2.1, "b": 1.5, "c": 1.1}, "frequency_below_which_heat_is_carried_in_100_nm_grains_cm-1": {"50%": 67, "90%": 220}, "percent_of_heat_by_the_lowest_three_branches_in_100_nm_grains": 54, "lattice_thermal_diffusivity_mm2_per_s": 0.77, "isochoric_heat_capacity_MJ_per_m3_K": 2.24, "heat_carriers": {"median_free_path_nm": 8.7, "median_speed_km_per_s": 3.0, "median_lifetime_ps": 2.8, "percent_of_heat_capacity_that_carries_half_the_heat": 0.75}, "frequency_below_which_heat_is_carried_cm-1": {"50%": 58, "90%": 199}, "percent_of_heat_by_frequency_cm-1": {"0 to 50": 41, "50 to 100": 33, "100 to 150": 11, "150 to 200": 5, "200 to 250": 2, "250 to 300": 2, "300 to 350": 1, "350 to 400": 0, "over 400": 5}, "percent_of_heat_by_branch": {"1": 16, "2": 27, "3": 17, "4": 8, "5": 8, "6": 4, "7 to 69": 21}, "modes_that_carry_the_most_heat": [{"branch": 3, "at": "q = (0, 0, 1/5)", "equivalent_wavevectors": 2, "frequency_cm-1": 35, "speed_km_per_s": 6.1, "lifetime_ps": 11, "percent_of_heat": 3.1}, {"branch": 2, "at": "q = (1/7, 0, −1/5)", "equivalent_wavevectors": 2, "frequency_cm-1": 33, "speed_km_per_s": 4.2, "lifetime_ps": 15, "percent_of_heat": 2.6}, {"branch": 3, "at": "q = (1/7, 0, 0)", "equivalent_wavevectors": 2, "frequency_cm-1": 49, "speed_km_per_s": 6.2, "lifetime_ps": 5.6, "percent_of_heat": 2.5}, {"branch": 2, "at": "q = (1/7, 1/5, 0)", "equivalent_wavevectors": 4, "frequency_cm-1": 38, "speed_km_per_s": 3.8, "lifetime_ps": 8.9, "percent_of_heat": 2.3}, {"branch": 2, "at": "q = (0, 1/5, 0)", "equivalent_wavevectors": 2, "frequency_cm-1": 21, "speed_km_per_s": 3.1, "lifetime_ps": 24, "percent_of_heat": 2.3}, {"branch": 2, "at": "q = (0, 1/5, 1/5)", "equivalent_wavevectors": 4, "frequency_cm-1": 30, "speed_km_per_s": 3.2, "lifetime_ps": 12, "percent_of_heat": 2.0}, {"branch": 2, "at": "q = (1/7, 0, 0)", "equivalent_wavevectors": 2, "frequency_cm-1": 25, "speed_km_per_s": 3.1, "lifetime_ps": 17, "percent_of_heat": 1.9}, {"branch": 2, "at": "q = (1/7, 0, 1/5)", "equivalent_wavevectors": 2, "frequency_cm-1": 37, "speed_km_per_s": 3.9, "lifetime_ps": 13, "percent_of_heat": 1.7}], "heat_capacity_weighted_anharmonic_linewidth_percent_of_frequency": 5.0, "cubic_forces_at_classical_thermal_displacements_percent_of_harmonic": 24, "four_phonon_percent_of_heat_carrying_phonons_scattering": 11, "tunnelling_percent_of_conductivity": 35}, "structure": {"cell": {"a": 6.299, "b": 10.379, "c": 12.312, "beta": 94.23}, "sites": [["Ca", "2a", 0, 0, 0], ["Ca", "2a", -0.201, 0, 0.6349], ["Ca", "2a", 0.2263, 0, 0.256], ["Ca", "4b", 0.2058, 0.2082, 0.5021], ["Ca", "4b", 0.3261, 0.3067, 0.2484], ["Ca", "4b", 0.4046, 0.1952, 1.0167], ["Ca", "4b", 0.2531, 0.1994, 0.7562], ["Fe", "2a", 0.6388, 0, 0.3856], ["Fe", "2a", 0.5814, 0, 0.8781], ["N", "2a", 0.3119, 0, 0.8886], ["N", "2a", 0.9039, 0, 0.3644], ["N", "4b", 0.1147, 0.1661, 0.1318], ["N", "4b", -0.0391, 0.1978, 0.6321], ["N", "4b", 0.2128, 0.3578, 0.9023], ["N", "4b", 0.5015, 0.1433, 0.3692]], "relaxed_in": "r²SCAN", "starting_structure": "a calculated one from the Materials Project"}, "ground_state": {"method": "r²SCAN", "program": "dft", "energy_above_hull_meV_per_atom": 38, "magnetic_order": "ferrimagnetic", "kind_of_order_is_decided_in_this_method": false}, "notes_on_the_results": {"notes": ["The conductivity would be 11% higher without four-phonon scattering, and unchanged in the relaxation-time approximation.", "Our own correction for the longest sound waves, which phono3py's mesh samples poorly, gives 9% of the conductivity.", "The grains' walls are taken to scatter every phonon. The conductivity in grains includes 0.61 W/(m K) of tunnelling, which was calculated again with the walls' scattering added to the modes' widths. The values by axis within one grain include tunnelling.", "Tunnelling isn't calculated again for the mean values without four-phonon scattering and with one isotope of each element, but is held at 0.61 W/(m K).", "By the fitted force constants, the lowest optical mode at Γ is 49 cm⁻¹, moving the atoms mostly along a, with 77% of its kinetic energy on Ca (24% on Ca4 and 23% on Ca7) and 16% on N; and the lowest mode of the waves that double the cell, at q = (0, 0, 1/2), is 26 cm⁻¹, moving the atoms mostly along a, with 55% of its kinetic energy on Ca (17% on Ca5 and 17% on Ca6), 23% on N and 22% on Fe (12% on Fe1 and 10% on Fe2). Under 40 cm⁻¹ the fit can be off by tens of cm⁻¹, and can hide a weak instability. A mode can be low because its atoms are heavy, so these shares needn't show which atom is held most loosely.", "At 600 K its phonons are strongly damped. Heat then also shifts their frequencies, which is left out, and can change the value by a third or more.", "A separate calculation of its harmonic spectrum, by frozen waves, found no imaginary mode at its own wavevectors.", "The remaining notes are on the crystal's structure and ground state.", "The crystal's relaxation moved far from the starting structure.", "The magnetic order is undecided, since the lowest states are too close to rank with confidence. Its opposed Fe moments are equal, as in an antiferromagnet, and it counts as ferrimagnetic only because no symmetry relates their sites.", "The gap depends on the order: in r²SCAN and on the same k-points, another state, with a net moment of 4.0 μB per formula unit, has a gap that is 0.06 eV narrower.", "Without a U, the gap in r²SCAN of a compound with moments on an open d shell can be several times too narrow."]}, "run_times": {"this_property": ["Drawing of randomly displaced supercells: 7 s on 4 vCPUs (Intel Xeon).", "r²SCAN single point, 146 runs (spin-polarised): from 13 s (69 atoms, 6 k-points) to 3.3 min (115 atoms, 6 k-points) on 16 vCPUs, summing to 2.8 h.", "PBEsol+U single point, 5 runs (23 atoms, spin-polarised): from 22 s (18 k-points, light settings) to 2.4 min (32 k-points) on 4 vCPUs, summing to 5.7 min.", "PBEsol+U single point (23 atoms, 108 k-points, spin-polarised): 31 s on 16 vCPUs (AMD EPYC).", "PBEsol+U search for the lowest filling of the orbitals, 2 runs (23 atoms, 9 k-points, spin-polarised, light settings): 14 to 15 s each on 4 vCPUs.", "PBEsol+U relaxation (23 atoms, 50 k-points, spin-polarised, 7 steps): 4.5 min on 4 vCPUs (Intel Xeon Platinum 8259CL).", "PBEsol+U single point with band energies, 2 runs (23 atoms, 108 k-points, spin-polarised): 2.3 min (bands at 5 k-points) and 4.5 min (bands at 108 k-points) on 4 vCPUs (Intel Xeon).", "PBEsol+U DFPT permittivity and Born charges with their ground state (23 atoms, 108 k-points, further k-points of its own for the field's response, spin-polarised): 3.5 min on 16 vCPUs (AMD EPYC).", "phono3py and FourPhonon, phonon Boltzmann transport with three-phonon scattering and randomly sampled four-phonon processes, after a fit of force constants to given forces (23 atoms, 350 three-phonon q-points): 23 min on 16 vCPUs (AMD EPYC).", "Together these used 54 vCPU-hours."]}}